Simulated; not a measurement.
{"formula": "CuGa", "space_group": "Pnma", "property": "plasma frequency and Fermi velocity", "method": {"name": "r²SCAN", "program": "The DFT code and BoltzTraP2 26.3.1", "known_error": "In our tests on 28 metals, its plasma frequencies missed the measured ones by 13% in the median and were mostly too high, most of all in the magnets Fe and FeSn, at 1.7 and 2.6 times the measured."}, "notes": ["BoltzTraP2 interpolated the bands from 1332 irreducible k-points. The sums over the Fermi surface are at 300 K, without spin–orbit coupling. The plasma frequency is Drude's, unscreened. All electrons are taken to have one mean free path λ, which isn't calculated. Correlations that make electrons heavier are left out."], "values": {"plasma_frequency_eV": 6.37, "rms_fermi_velocity_1e5_m_per_s": 9.99, "resistivity_times_mean_free_path_1e-16_ohm_m2": 12.8, "lowest_plasma_frequency_eV": 5.54, "highest_plasma_frequency_eV": 7.07, "resistivity_times_mean_free_path_along_best_axis_1e-16_ohm_m2": 11.0, "resistivity_times_mean_free_path_along_worst_axis_1e-16_ohm_m2": 16.4}, "structure": {"cell": {"a": 6.244, "b": 2.891, "c": 6.211}, "sites": [["Cu", "4c", 0.0082, 0.25, 0.1694], ["Ga", "4c", 0.1779, 0.25, 0.558]], "relaxed_in": "r²SCAN", "starting_structure": "a calculated one from the Open Quantum Materials Database"}, "ground_state": {"method": "r²SCAN", "program": "dft", "energy_above_hull_meV_per_atom": 66, "magnetic_order": "none"}, "notes_on_the_results": {"notes": ["The plasma frequency is 7.07 eV along a, 6.41 along b and 5.54 along c, with a root mean square of 6.37. On their own k-mesh, these sums have 0.22 states per eV and atom at the Fermi level.", "The resistivity times λ is 11.0 × 10⁻¹⁶ Ω m² along a, 12.2 along b and 16.4 along c, with a harmonic mean of 12.8.", "The remaining notes are on the crystal's structure and ground state.", "The crystal's relaxation began in space group P2_1/m with 8 atoms in the primitive cell, and ended within 0.03 Å of the higher symmetry of space group Pnma.", "The crystal lies 66 meV per atom above another structure of this formula, one from our own calculations in space group C2/m."]}, "run_times": {"this_property": ["r²SCAN single point with band energies, 5 runs (8 atoms, 400 k-points): from 14 s (bands at 188 k-points) to 43 s (bands at 1,332 k-points) on 16 vCPUs (Intel Xeon), summing to 2.0 min.", "BoltzTraP2, band interpolation and Boltzmann transport, 3 runs (8 atoms, 6 bands): from 10 s (188 irreducible k-points) to 24 s (1,332 irreducible k-points) on 4 vCPUs (Intel Xeon), summing to 46 s.", "Together these used 35 vCPU-minutes."]}}